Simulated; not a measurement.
{"formula": "SrSnS3", "space_group": "R-3", "property": "band gap under pressure", "method": {"name": "r²SCAN+rVV10, from cells of slightly less and more volume with the shape and atoms relaxed, at 0 K", "program": "dft", "known_error": "In our tests of r²SCAN on nine mostly stiff crystals without moments, the gap's dE/d ln V was on average 1.0 eV from the measured one and its dE/dP 7 meV per GPa, though a soft crystal's error per GPa can be many times that."}, "notes": ["The slopes leave out spin–orbit coupling, which can change them.", "The remaining notes are on the crystal's structure and ground state.", "The gap in r²SCAN+rVV10 is typically 20 to 30% too narrow, by our tests."], "caution": "Some of these results are doubtful; see the notes after them.", "values": {"gap_slope_with_pressure_meV_per_GPa": null, "gap_slope_with_log_volume_eV": null, "least_direct_gap_slope_with_log_volume_eV": -0.66, "hydrostatic_bulk_modulus_GPa": 57.7}, "structure": {"cell": {"a": 6.787, "c": 19.294}, "sites": [["Sr", "6c", 0, 0, 0.1381], ["Sn", "6c", 0, 0, 0.3393], ["S", "18f", 0.0118, 0.3946, 0.9233]], "relaxed_in": "r²SCAN+rVV10", "starting_structure": "a calculated one from the Alexandria database"}, "ground_state": {"method": "r²SCAN+rVV10", "program": "dft", "energy_above_hull_meV_per_atom": 99, "band_gap_eV": 2.1, "band_gap_with_spin_orbit_eV": 2.1, "magnetic_order": "none"}, "notes_on_the_results": {"notes": ["With 2% less and more volume (steps of 0.02 in ln V), and the shape and atoms relaxed, the pressure changes by +1.20 and −1.11 GPa, which is a bulk modulus of 57.7 GPa. Each 1% of volume changes a by 0.25% and c by 0.51%.", "The r²SCAN+rVV10 gap changes by +23 meV when squeezed and by −107 meV when stretched. Those make no single slope, as the bottom of the conduction bands moves to another k-point when squeezed. The squeezed side alone gives a dE/d ln V of −1.17 eV and the stretched side −5.36, and neither counts as a result.", "The least direct gap changes by +10 meV when squeezed and by −16 meV when stretched, so its dE/d ln V is −0.66 eV and its dE/dP is 11.4 meV per GPa. The two sides differ, so that slope is rough.", "A slope of under 1 eV in the volume is within the method's error, so even its sign is unsure.", "The remaining notes are on the crystal's structure and ground state.", "The crystal lies 99 meV per atom above another structure of this formula, one from the Materials Project in space group Pnma."]}, "run_times": {"this_property": ["r²SCAN+rVV10 relaxation in a fixed cell, 5 runs (10 atoms, 196 k-points): from 5 s (4 steps) to 9 s (1 step) on 16 vCPUs, summing to 34 s.", "r²SCAN+rVV10 single point with band energies, 3 runs (10 atoms, 50 k-points): from 8 s (bands at 41 k-points) to 8 s (bands at 38 k-points) on 4 vCPUs (AMD EPYC), summing to 24 s.", "Together these used 11 vCPU-minutes."]}}